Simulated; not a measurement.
{"conductor": "CoSi2 (fluorite)", "boundary": "Σ5 (310)[001] symmetric tilt boundary", "disorientation_deg": 36.9, "guest": "Cl in place of Co", "series": ["The resistance that guests add to the Σ5 (310)[001] symmetric tilt boundary of CoSi2 (fluorite)", "The resistance that Cl adds to conductors' grain boundaries"], "method": "Landauer transmission at zero bias between two semi-infinite perfect crystals, from plane-wave PAW DFT in our DFT code, in r²SCAN, PBEsol and LAK (the meta-GGA of Lebeda, Aschebrock and Kümmel), all on one structure. The junction's potential comes from a slab of 351 atoms, with about 15 Å or more of each crystal, k-points that span 38 Å or more, a Gaussian smearing of 0.1 eV and no search for lower electronic states. Each crystal's potential comes from a bulk run of its own. The plane waves fade out smoothly around 510 eV in r²SCAN, 390 eV in PBEsol and 570 eV in LAK. The conductance per area, G, is averaged over the electrons' energies at 300 K, with the atoms at rest, and is summed over 310 inequivalent k-points in r²SCAN, which the program refined. With G₁ and G₂ the perfect crystals' ballistic conductances, the specific resistance is 1/G − (1/G₁ + 1/G₂)/2, a formula that takes the arriving electrons' directions to be randomised. 1 fΩ m² is 10⁻¹⁵ Ω m². Those sizes and methods are of the cell with 1.12 guests per nm². The clean boundary has the same cutoffs, in its own repeat.", "structure_found_by": "The clean boundary is flat, ordered and at 0 K. 6,984 trials on interatomic potentials, ranked by the learned potential PET-MAD, proposed its forms, at the crystal's own composition. r²SCAN relaxed the best in a periodic bicrystal, whose boundaries are about 12 Å apart, and this is the lowest that ended soundly, or the simplest that ties with it. It was then set between two perfect crystals at r²SCAN's lattice, which were held at the offset of that bicrystal's grains, and r²SCAN relaxed the 19 Å between them again, in a slab with about 7 Å or more of each. At 1.12 guests per nm², a learned potential proposed the guest's sites, r²SCAN relaxed 10 of them, and the lowest sound one was taken. Every cell was relaxed as a bicrystal with guests at one of its two boundaries, whose grains could part and slide, and then between perfect crystals as the clean one was. The guests are an ordered array, and not a random one. The dilute guest had no moment over 0.1 μB, so no cell has spin.", "tests": "On 15 ordered grain boundaries in 11 conductors, 25 Å of each crystal in the slab changed the resistance by at most 0.5%. Relaxing a region about 10 Å thicker around each of those boundaries changed its resistance by at most 2%. As a second code, SIESTA with TBtrans repeated 200 of our smaller ordered boundaries in PBEsol, on the same structures and by the same formula. Of those, 95 had a guest, and 183 were drawn at random. It gave no result on 2 more. Our DFT code's whole resistance differed from SIESTA's by a median 1.3%, and by at most 20%. In seven null tests, in which the guest was the host's own atom in a shaken supercell, the resistance came within 1.5% of the clean boundary's, and our margin for a real change is twice that. Without the refined run, what the guests add in the main method moved by a median 0.2% of the clean boundary's resistance, and by at most 3%, in 51 cells of 19 cases. A null test at copper's coherent twin was then 3.6% off, so without that run the margin is 7% at a boundary that reflects under a tenth.", "lab_check": "We found no usable measurement of what a known amount of an impurity adds to a boundary's resistance. On elemental metals' clean boundaries this method missed its lab check, as in earlier studies, since real polycrystals resisted up to several times as much.", "doubts": ["Some of these results are doubtful; see the notes after them."], "the_dilute_site": {"about": "In r²SCAN, PBEsol and RPBE, on r²SCAN's structures, scaled to each method's lattice, at a fixed length and at 0 K. A negative energy favours the boundary over the guest's lowest such site in the bulk. That form was also relaxed in a larger cell, of 324 sites, and these energies count from there. In 20 tests, twice the area moved such an energy by about 0.04 eV on average (3 to 6% of the mean size), and by 0.2 eV at most. The lab check above isn't of these energies.", "sort": "in place of Co", "distance_from_the_boundary's_plane_A": 0.08}, "by_coverage": [{"guests_per_nm2": 1.12, "guests'_spacing_along_their_rows_and_between_those_A": [8.4, 10.6], "doubts": ["Some of these results are doubtful; see the notes after them."], "results": {"r²SCAN": {"specific_resistance_fOhm_m2": 2.38, "conductance_per_fOhm_m2": 0.2747, "perfect_crystal's_ballistic_conductance_per_fOhm_m2": 0.795, "percent_of_channels_reflected": 65.5, "program's_estimate_of_the_k_sum's_error_in_the_conductance_percent": 0.9}, "PBEsol": {"specific_resistance_fOhm_m2": 2.27, "conductance_per_fOhm_m2": 0.285, "perfect_crystal's_ballistic_conductance_per_fOhm_m2": 0.809, "percent_of_channels_reflected": 64.8, "program's_estimate_of_the_k_sum's_error_in_the_conductance_percent": 0.8}, "LAK": {"specific_resistance_fOhm_m2": 2.49, "conductance_per_fOhm_m2": 0.266, "perfect_crystal's_ballistic_conductance_per_fOhm_m2": 0.787, "percent_of_channels_reflected": 66.2, "program's_estimate_of_the_k_sum's_error_in_the_conductance_percent": 0.9}}, "clean_boundary's_specific_resistance_fOhm_m2": {"r²SCAN": 2.35, "PBEsol": 2.23, "LAK": 2.47}, "added_resistance_fOhm_m2": {"r²SCAN": 0.03, "PBEsol": 0.04, "LAK": 0.02}, "added_as_percent_of_the_clean": {"r²SCAN": 1, "PBEsol": 2, "LAK": 1}, "agreement": "The change is within our margin of 3% in every method.", "in_r²SCAN": {"guest's_neighbours_within_1.25_times_its_shortest_bonds_A": {"Si": [2.32, 2.38, 2.73, 2.8], "Co": [2.33, 2.45]}, "widening_over_the_clean_boundary_A": 0.06, "grains'_slide_from_the_start_A": 0.06, "largest_change_in_a_distance_under_3.5_A_from_the_start_A": 0.06, "guest's_Bader_charge_e": -0.76}, "notes_on_the_results": {"doubts": ["In r²SCAN and PBEsol and LAK this cell or the clean one lacks the second, refined self-consistent run, so their difference is less sure."]}}], "the_boundary": {"about": "In r²SCAN, for the clean boundary in the periodic bicrystal. A bond joins unlike atoms within 2.88 Å. An atom is disturbed if its neighbours lie, as a root mean square, over a tenth of the shortest bond from their places in either grain.", "lattice_constants_A": [5.316, 5.316, 5.316], "energy_J_m2": 1.29, "excess_volume_A3_per_A2": 0.22, "repeat's_area_A2": 89.4, "the_boundary's_plane_is": "no mirror or glide plane", "disturbed_atoms_per_nm2": 56.0, "net_bonds_missing_per_nm2": 7.8, "shortest_distances_A": {"bicrystal": {"Co–Co": 2.49, "Co–Si": 2.18, "Si–Si": 2.38}, "bulk": {"Co–Co": 3.76, "Co–Si": 2.3, "Si–Si": 2.66}}}, "structure_at_1.12_guests_per_nm2": {"guest's_place_among_the_atoms_between_counted_from_0": 63, "repeat_in_the_plane_A": [[10.6311, 0.0, 0.0], [0.0, 8.4046, 0.0]], "lower_crystal": {"fills_the_heights_below_A": 3.242, "vectors_A": [[-5.3155, 0.0, 0.0], [0.0, -8.4046, 0.0], [2.6578, -2.5214, 0.8405]], "atoms_A": [["Co", -0.009, 6.865, 1.141], ["Si", 1.32, 6.025, 2.822], ["Si", 3.977, 4.344, 6.184]]}, "atoms_between_A": [["Si", 6.64, 3.501, 3.668], ["Si", 1.32, 3.505, 3.667], ["Si", 3.973, 3.501, 3.669], ["Si", 9.294, 3.503, 3.663], ["Co", 7.963, 7.705, 3.657], ["Co", 2.65, 7.706, 3.662], ["Si", 9.286, 0.984, 4.497], ["Si", 3.979, 0.983, 4.504], ["Si", 6.639, 0.986, 4.503], ["Si", 1.322, 0.984, 4.496], ["Co", -0.014, 5.183, 4.507], ["Co", 5.309, 5.184, 4.499], ["Si", 1.312, 6.869, 5.34], ["Si", 6.642, 6.862, 5.344], ["Si", 9.287, 6.866, 5.351], ["Si", 3.985, 6.866, 5.334], ["Co", 2.64, 2.662, 5.357], ["Co", 7.974, 2.667, 5.356], ["Si", 3.972, 4.35, 6.17], ["Si", 9.294, 4.353, 6.195], ["Si", 1.314, 4.347, 6.189], ["Si", 6.652, 4.36, 6.165], ["Co", 5.318, 0.144, 6.193], ["Co", -0.015, 0.155, 6.17], ["Co", 2.646, 6.034, 7.021], ["Si", 6.651, 1.822, 7.038], ["Si", 9.299, 1.836, 7.046], ["Si", 3.966, 1.814, 7.028], ["Si", 1.301, 1.834, 7.047], ["Co", 7.966, 6.033, 7.057], ["Si", 3.989, 7.696, 7.838], ["Co", 5.324, 3.516, 7.829], ["Si", 1.289, 7.702, 7.852], ["Si", 6.635, 7.705, 7.862], ["Si", 9.306, 7.735, 7.872], ["Co", 10.612, 3.538, 7.905], ["Si", 3.995, 5.192, 8.665], ["Si", 1.334, 5.207, 8.709], ["Co", 2.61, 0.936, 8.719], ["Si", 6.652, 5.168, 8.718], ["Co", 7.979, 0.986, 8.743], ["Si", 9.281, 5.205, 8.734], ["Si", 3.969, 2.671, 9.444], ["Si", 6.625, 2.689, 9.53], ["Si", 1.336, 2.671, 9.548], ["Si", 9.278, 2.709, 9.573], ["Co", -0.006, 6.931, 9.584], ["Co", 5.313, 6.857, 9.619], ["Si", 3.956, 0.104, 10.266], ["Si", 6.603, 0.243, 10.326], ["Co", 2.738, 4.345, 10.377], ["Si", 9.33, 0.246, 10.493], ["Co", 7.985, 4.392, 10.503], ["Si", 1.306, 0.19, 10.538], ["Si", 6.764, 6.31, 11.108], ["Si", 1.286, 5.96, 11.161], ["Si", 9.234, 6.223, 11.172], ["Co", 5.146, 1.797, 11.177], ["Si", 3.907, 6.072, 11.226], ["Co", 0.007, 1.987, 11.304], ["Si", 1.533, 3.397, 12.179], ["Co", 10.231, 4.575, 12.224], ["Si", 3.866, 3.498, 12.249], ["Cl", 6.551, 4.284, 12.338], ["Si", 3.431, 1.004, 12.41], ["Si", 8.841, 2.791, 12.41], ["Si", 6.965, 1.33, 12.47], ["Co", 7.901, 7.621, 12.542], ["Co", 2.454, 7.438, 12.557], ["Si", 0.039, 1.401, 13.416], ["Si", 3.862, 5.846, 13.6], ["Si", 1.206, 5.66, 13.628], ["Si", 9.239, 5.903, 13.664], ["Co", 5.109, 1.699, 13.701], ["Si", 6.771, 6.103, 13.754], ["Co", 2.688, 3.984, 14.268], ["Co", 7.961, 4.127, 14.333], ["Si", 9.193, 8.23, 14.474], ["Si", 1.338, 8.112, 14.486], ["Si", 3.889, 8.292, 14.492], ["Si", 6.507, 0.035, 14.498], ["Co", 5.252, 6.605, 15.198], ["Si", 9.195, 2.408, 15.244], ["Si", 1.309, 2.386, 15.271], ["Si", 6.589, 2.442, 15.331], ["Co", 10.576, 6.554, 15.322], ["Si", 3.872, 2.368, 15.434], ["Si", 1.307, 4.858, 16.085], ["Si", 3.921, 4.897, 16.093], ["Si", 6.572, 4.902, 16.112], ["Si", 9.214, 4.884, 16.124], ["Co", 7.918, 0.715, 16.131], ["Co", 2.55, 0.651, 16.168], ["Co", 10.559, 3.2, 16.893], ["Si", 6.569, 7.422, 16.976], ["Si", 3.93, 7.401, 16.98], ["Si", 9.236, 7.425, 16.993], ["Co", 5.244, 3.242, 17.006], ["Si", 1.234, 7.392, 17.024], ["Co", 2.595, 5.708, 17.777], ["Co", 7.894, 5.728, 17.781], ["Si", 1.238, 1.53, 17.826], ["Si", 6.572, 1.542, 17.813], ["Si", 9.237, 1.541, 17.828], ["Si", 3.909, 1.529, 17.837], ["Si", 9.237, 4.044, 18.626], ["Si", 1.244, 4.041, 18.629], ["Co", 10.549, 8.262, 18.679], ["Co", 5.247, 8.255, 18.649], ["Si", 6.58, 4.066, 18.674], ["Si", 3.91, 4.055, 18.674], ["Si", 9.22, 6.562, 19.486], ["Si", 3.908, 6.568, 19.487], ["Si", 1.26, 6.556, 19.484], ["Si", 6.575, 6.57, 19.491], ["Co", 7.901, 2.377, 19.498], ["Co", 2.575, 2.375, 19.5], ["Si", 6.573, 0.686, 20.338], ["Si", 1.259, 0.687, 20.348], ["Si", 9.216, 0.689, 20.349], ["Si", 3.91, 0.684, 20.34], ["Co", 5.24, 4.897, 20.341], ["Co", 10.555, 4.879, 20.318], ["Si", 3.912, 3.21, 21.181], ["Si", 9.228, 3.208, 21.181], ["Si", 6.567, 3.21, 21.182], ["Si", 1.25, 3.208, 21.182], ["Co", 2.581, 7.404, 21.171], ["Co", 7.899, 7.403, 21.176], ["Si", 1.248, 5.725, 22.008], ["Si", 6.569, 5.728, 22.02], ["Si", 3.909, 5.729, 22.018], ["Si", 9.232, 5.724, 22.009], ["Co", 10.554, 1.527, 22.023], ["Co", 5.239, 1.526, 22.019]], "upper_crystal": {"fills_the_heights_above_A": 22.438, "vectors_A": [[5.3155, 0.0, 0.0], [0.0, 8.4046, 0.0], [-2.6578, 2.5214, 0.8405]], "atoms_A": [["Co", -0.076, 8.249, 18.656], ["Si", -1.405, 9.09, 20.337], ["Si", -4.063, 10.771, 23.699]]}}, "notes_on_the_results": {"doubts": ["Few or none of the search's random starts led straight to this form, so a lower one may well exist."]}, "run_times": ["r²SCAN relaxation between two leads, in our DFT code (231 atoms): 19 s on one H200.", "r²SCAN relaxation of a bicrystal and its third vector, in our DFT code, 2 runs (174 atoms): 60 to 138 s each on 32 vCPUs (AMD EPYC).", "r²SCAN relaxation between two leads, in our DFT code (231 atoms): 650 s on 32 vCPUs (Intel Xeon).", "r²SCAN transmission in our DFT code, 2 runs (351 atoms): 366 to 470 s each on one H100.", "PBEsol transmission in our DFT code, 2 runs (351 atoms): 323 to 417 s each on one H100.", "LAK transmission in our DFT code, 2 runs (351 atoms): 421 to 471 s each on one H100."]}